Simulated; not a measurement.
{"formula": "Rb2PdSe2", "space_group": "Immm", "property": "spin–orbit splittings at the band edges", "method": {"name": "r²SCAN with spin–orbit coupling", "program": "dft", "known_error": "In our tests on 11 semiconductors with no atom heavier than tellurium, r²SCAN's split-off energies were typically 5% under the measured ones (in Carrier and Wei, arXiv:cond-mat/0403409), while its gaps are usually too narrow, and its spin splittings have had only one test against measurement (Sakano et al., arXiv:1205.3005)."}, "notes": ["The bands, and so the gap, were made self-consistent with spin–orbit coupling, with no atom moved.", "The crystal has an inversion, which with time reversal keeps every level twofold, so no band's spins are split.", "Coordinates of k are in the reciprocal axes of the conventional cell.", "The remaining notes are on the crystal's structure and ground state.", "The gap in r²SCAN+rVV10 is typically 20 to 30% too narrow, by our tests."], "caution": "The crystal's structure or ground state is in some doubt; see the notes after the results.", "values": {"r²SCAN_gap_without_the_coupling_eV": 1.13, "r²SCAN_gap_with_the_coupling_eV": 1.12, "valence_top_at": "Γ", "conduction_bottom_at": "near k = (0.26, 0.5, 0)", "valence_spin_splitting_meV": 0, "valence_spin_splitting_coefficient_α_eV_Å": 0, "conduction_spin_splitting_meV": 0, "conduction_spin_splitting_coefficient_α_eV_Å": 0}, "structure": {"cell": {"a": 3.786, "b": 7.589, "c": 10.032}, "sites": [["Rb", "4i", 0, 0, 0.3054], ["Pd", "2b", 0, 0.5, 0.5], ["Se", "4g", 0, 0.2147, 0]], "relaxed_in": "r²SCAN+rVV10", "starting_structure": "a calculated one from the Materials Project"}, "ground_state": {"method": "r²SCAN+rVV10", "program": "dft", "energy_above_hull_meV_per_atom": 0, "magnetic_order": "none"}, "notes_on_the_results": {"notes": ["Without the coupling, neither edge is a threefold level that lies clear of the other bands, so no split-off energy is given.", "The remaining notes are on the crystal's structure and ground state.", "Learned potentials relaxed some other structures of this formula and put them higher, and DFT didn't calculate them, so one may still be lower."]}, "run_times": {"this_property": ["r²SCAN single point, 2 runs (5 atoms): 4 s (72 k-points) and 6 s (288 k-points) on 4 vCPUs (AMD EPYC).", "r²SCAN single point with band energies, 4 runs (5 atoms, 72 k-points): from 5 s (bands at 44 k-points) to 8 s (bands at 78 k-points) on 4 vCPUs (AMD EPYC), summing to 25 s.", "r²SCAN+SOC single point with band energies (5 atoms, 72 k-points, with a search for the band edges over many further k-points): 7 s on 16 vCPUs (AMD EPYC).", "Together these used 4.2 vCPU-minutes."]}}